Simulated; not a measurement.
{"step": "Pt(CH3)3(Cp)* → Pt(cyclo[CCHCHCHCH])(CH3)3* + H*", "covered_by": "CH3*, 6 in the cell, or 3.8 a nm²", "abbreviations": {"Cp": "cyclopentadienyl, C5H5"}, "face": "PtSi(011)", "about": "Part of a network of reactions for the thermal atomic layer deposition of PtSi on itself. The slab was cut from the crystal at rev-vdW-DF2's lattice (a = 5.657, b = 3.626, c = 5.967 Å), and is 8.2 Å thick, with its lowest 50% of atoms held and Si outermost. In rev-vdW-DF2 it had the lowest surface energy of 37 endings of 9 low-index faces that aren't polar, each in its smallest cell, at chemical potentials midway between those of the film's equilibria with its two neighbouring solids. In rev-vdW-DF2's tests of this slab with Cl, CO and an adatom, a finer k-mesh than the energies' moved an energy of adsorption by up to 0.02 eV (1.4%), and more held layers by 0.11 eV (9.7%), where the percentages are of those energies' mean size.", "method": "Plane-wave PAW DFT in our DFT code. rev-vdW-DF2 made the structures and vibrations, from starts that learned potentials proposed, and r²SCAN+rVV10, optB88-vdW and RPBE are single points on those structures. optB88-vdW is close kin to rev-vdW-DF2, so their agreement shows little. RPBE has no dispersion, so it binds large fragments too weakly, to the slab and to each other. A star marks what is adsorbed. Energies are electronic, with no zero-point energy unless they say so. PET-MAD ran with D3 dispersion. The slab is Pt48Si48, with its lowest 48 atoms held, in a cell of 1.58 nm² by 27.5 Å, with a dipole correction. Its k-mesh is 2×2 shifted for structures and 2×2 shifted for energies, which are extrapolated from a Gaussian smearing of 0.2 eV. Each energy had a search for lower electronic states. rev-vdW-DF2's also tested for a magnet, and the other methods have spin only where it found one. In a bond or a structure the slab's atoms are marked (s) and the layer's (l), and z is from the slab's highest atom under the layer alone. Atoms count as bonded within 1.22 times the sum of their covalent radii plus 0.1 Å, and hollows of different stacking aren't told apart. Wavenumbers are with the slab held still, so by the reduced mass the stretch of a bond to one of its atoms is too low, by up to about half where that atom is much the lighter. The layer is held still too, so the stretch of a heavy atom's bond to one of its light atoms can be several times too low. The layer's copies are spectators, and whatever the equation names is added to them. Every structure has that same count, which stay whole on the slab but are arranged anew, and its energy is taken against the layer alone, as its own search arranged it, which needn't be the lowest way. What is added can squeeze the spectators into the rest of a small cell, which can cost more than on a wide face at this coverage. Only a metal atom that is added, bare or in a complex, may bond to spectators, and not if one of its ligands is their like. Any other bond to one counts as another species, and so as another step. Whether such a layer would form, or last at a process's temperature, isn't tested here. Each reactant and product is at its lowest found, in a cell of its own with the whole layer. But Pt(CH3)3(Cp)* was sought by landing the free molecule, so a lower form may lie behind a barrier. A path may pass through such a form, and the values still count from the given one.", "the_layer_alone_in_rev-vdW-DF2": {"copies_by_their_bonds": {"C to 1 Si": 6}}, "search": "The learned potential PET-MAD began 18 scans and 40 guesses with the bonds half made, tried tops in 64 further arrangements of the spectators, and refined the lowest. A further search put DFT's top on the clean face among the spectators. DFT tried only the lowest few paths, and a lower one may exist. Moves between sites, of the spectators too, are taken to be faster than the step.", "known_errors": ["Against 15 barriers of small molecules on Ru, Rh, Ir and NiAl, derived from measurements (three are those of functionals that match molecular beams, one of them RPBE), the mean absolute error was 0.41 eV (46% of the mean size) in rev-vdW-DF2, 0.50 (55%) in r²SCAN+rVV10, 0.35 (39%) in optB88-vdW and 0.16 (18%) in RPBE. On average rev-vdW-DF2 put the 7 from the gas 0.56 eV (77%) too low, the 5 splittings on the surface 0.29 eV (31%) too low and the 3 recombinations 0.28 eV (22%) too high. In rev-vdW-DF2, 29 differences between them of over 0.2 eV (0.87 on average) were 58% off, and 86% had the right sign. So rev-vdW-DF2 missed our pass mark (0.2 eV and 25%, with differences under 50% off and 85% right in sign). RPBE met it. Trends between faces are barely tested. No measured case had a halogen, a precursor or a large ligand, or was on Mo or a silicide.", "In all 26 whole reactions that were checked against tabulated enthalpies (of metal halides, carbonyls and RuO₄), all four methods put the way from the gaseous precursor to the film too far uphill, by a mean 1.6 to 1.9 eV a molecule (47% to 57% of the mean size). Their spread doesn't show this error, and how it's shared among the steps is unknown.", "That check is of clean faces. Among spectators only two values were checked, water's binding among O on Ru and CO's barrier to burning among O on Rh (with 0.44 of a layer, against the measured 0.5), and the mean absolute error was 0.18 eV (20% of the mean size) in rev-vdW-DF2, 0.33 (37%) in r²SCAN+rVV10, 0.18 (21%) in optB88-vdW and 0.27 (30%) in RPBE. These are too few for a pass.", "A lower arrangement may exist. A fragment that is no step's reactant has seldom had such a start.", "Of 161 random states and tops on covered faces, a search twice as long from another seed found one lower by over 0.1 eV for 29 (18%), by 1.12 eV at most, and only a higher one for 25. It found one for 1 of the 2 that had none.", "In 14 random cases with no spin in the narrower cells, VASP's r²SCAN+rVV10 gave the saddles' heights over their two ends within 0.008 eV of this program's on average (1.0% of their mean size), and 0.04 eV at worst."], "outcome": "The top is a saddle that was converged on DFT's forces, with a negative curvature along its mode. DFT relaxations from its two sides gave the structures before and after it. Those could stop at 0.05 eV/Å, so either may be a shelf and no true minimum.", "top_above_the_reactants_eV": {"covered": {"rev-vdW-DF2": 1.1, "r²SCAN+rVV10": 1.26, "optB88-vdW": 1.15, "RPBE": 1.25, "range": "0.16 eV, 13% of their mean size (0.16 eV without RPBE)"}, "clean": {"rev-vdW-DF2": 0.64, "r²SCAN+rVV10": 0.65, "optB88-vdW": 0.68, "RPBE": 0.96}}, "top_above_the_free_molecule_eV": {"covered": {"rev-vdW-DF2": -0.47, "r²SCAN+rVV10": -0.67, "optB88-vdW": -0.63, "RPBE": 1.51, "range": "2.18 eV, 266% of their mean size (0.20 eV without RPBE)", "signs": "differ, but only by RPBE's"}, "clean": {"rev-vdW-DF2": -0.19, "r²SCAN+rVV10": -0.41, "optB88-vdW": -0.23, "RPBE": 1.08}}, "rise_of_the_top_from_the_clean_face_eV": {"rev-vdW-DF2": -0.29, "r²SCAN+rVV10": -0.26, "optB88-vdW": -0.4, "RPBE": 0.43, "range": "0.83 eV, 241% of their mean size (0.14 eV without RPBE)", "signs": "differ, but only by RPBE's"}, "entrance": "PET-MAD pressed the molecule through the layer onto the slab and lifted it off in several ways, and DFT relaxed only the highest point of the lowest one or two, with the height of its centre held and springs that keep its bonds from stretching far, which can raise it. A point whose layer then moved by over 0.8 Å is passed over, so the easiest way in may be lower. It lay 4.4 Å from the slab, and at -0.25 eV against the free molecule in rev-vdW-DF2. So no clear barrier over the gas was seen, but the potential may hide one further in.", "rates": {"about": "By transition-state theory, at kT/h over the highest in free energy of the top and the two sides, with no tunnelling, diffusion or count of equivalent paths. Where two fragments meet, a constant is per site, and is to be multiplied by both coverages. The adsorbate's atoms vibrate harmonically on a rigid slab, with imaginary modes and those under 50 cm⁻¹ raised to that, which understates the entropy of what is loosely bound. They leave out the layer's own vibrations and the entropy of its arrangements. The products apart have no energy here, so no rise to them is counted.", "°C": [200, 300, 400], "forward": {"rev-vdW-DF2_zero_point_change_to_the_top_eV": -0.24, "rev-vdW-DF2_prefactor_over_the_top_at_300_°C_per_s": "3.1e+13", "log10_rate_constant_per_s": {"rev-vdW-DF2": [4.2, 5.9, 7.2], "r²SCAN+rVV10": [2.5, 4.5, 6.0], "optB88-vdW": [3.7, 5.5, 6.8], "RPBE": [2.6, 4.6, 6.0], "range": [1.7, 1.4, 1.2], "range_without_RPBE": [1.7, 1.4, 1.2]}}, "from_the_gas": {"about": "Of an ideal gas that is trapped at every collision, and then either leaves or takes this step, on 15 sites a nm². It assumes a free way to where the path begins, which may be a ready hole in the layer, so the real chance may be orders of magnitude lower.", "collisions_per_site_and_s_at_10_Pa": [4600.0, 4200.0, 3900.0], "log10_chance_per_collision_if_the_way_in_is_free": {"rev-vdW-DF2": [-0.1, -0.6, -1.2], "r²SCAN+rVV10": [0.0, 0.0, -0.2], "optB88-vdW": [0.0, -0.1, -0.3], "RPBE": [-20.6, -17.9, -16.0], "range": [20.6, 17.9, 15.8], "range_without_RPBE": [0.1, 0.6, 1.0]}}}, "in_rev-vdW-DF2": {"apart": {"Pt(CH3)3(Cp)*": "Pt to 1 Si; C to 1 Si", "H*": "H to 1 Si"}, "along_the_path": {"before": {"eV_against_the_top_on_the_structures_mesh": -1.09, "parting_C20–H21_Å": 1.11, "bonded": "Pt to 1 Si; C to 1 Si"}, "top": {"eV_against_the_top_on_the_structures_mesh": 0.0, "parting_C20–H21_Å": 1.65, "bonded": "Pt to 1 Pt and 1 Si; C to 1 Si; H to 1 Pt"}, "after": {"eV_against_the_top_on_the_structures_mesh": -0.73, "parting_C20–H21_Å": 3.12, "bonded": "Pt to 1 Si; C to 1 Si; H to 1 Pt"}}, "at_the_top": {"bonds_to_the_slab_Å": {"Pt1–Si(s)": [2.38], "Pt1–Pt(s)": [3.1], "C20–Si(s)": [1.88], "H21–Pt(s)": [1.92]}, "own_bonds_Å": {"Pt1–C2": 2.07, "Pt1–C6": 2.12, "Pt1–C10": 2.08, "C14–C16": 1.41, "C16–C18": 1.4, "C18–C20": 1.44, "C14–C22": 1.41, "C20–C22": 1.47}, "bader_charge_e": -0.95, "bader_charges_e": {"Pt1": 0.13, "C2": -0.06, "C6": -0.15, "C10": -0.09, "C14": -0.04, "C16": -0.05, "C18": -0.04, "C20": -0.75, "C22": -0.12}, "work_function_eV": {"the_layer_alone": 4.23, "with_it": 4.25}, "wavenumbers_cm-1": "1171i 42 48 70 81 100 107 135 147 154 174 192 197 206 226 244 254 266 310 470 519 529 568 613 701 736 739 762 783 804 812 815 831 838 843 854 888 891 1006 1038 1052 1121 1136 1164 1190 1215 1272 1324 1391 1393 1399 1407 1409 1412 1415 1430 2919 2927 2938 3013 3023 3029 3035 3038 3039 3085 3101 3115 3127", "to_the_nearest_spectators_Å": ["H13–H(l) 2.20", "H19–H(l) 2.46", "H23–H(l) 2.52"], "structure_Å": "Pt1 0.00 0.00 1.92; C2 -0.15 -1.28 3.54; H3 -1.19 -1.63 3.64; H4 0.52 -2.13 3.38; H5 0.14 -0.72 4.44; C6 0.30 1.75 3.08; H7 -0.21 1.62 4.05; H8 -0.14 2.60 2.54; H9 1.38 1.90 3.24; C10 -2.03 0.38 2.21; H11 -2.61 -0.55 2.08; H12 -2.17 0.77 3.22; H13 -2.36 1.11 1.46; C14 2.98 -0.42 3.43; H15 2.85 -1.18 4.20; C16 3.66 0.80 3.61; H17 4.13 1.14 4.53; C18 3.66 1.49 2.39; H19 4.10 2.47 2.21; C20 3.02 0.69 1.39; H21 4.42 0.46 0.55; C22 2.51 -0.50 2.10; H23 2.29 -1.44 1.60; Pt(s) -0.31 1.01 -0.99; Si(s) -0.55 -1.34 0.03; Si(s) 2.01 1.26 -0.08; Pt(s) 5.78 0.47 -0.79; H(l) -2.75 3.13 2.23; H(l) 2.18 4.00 2.21; H(l) 2.75 -3.89 1.97"}}, "notes": ["Pt(CH3)3(Cp)* is bound differently on the clean face (C to 1 Si), so the two faces' values are of unlike states.", "The two faces' tops are bound in unlike ways, so their difference includes a change of path.", "In RPBE the reactant lies above the free molecule at this structure, so barriers and rates from that state mean little there."], "run_times": ["a search for a fragment's layers with the learned potential PET-MAD (176 atoms): 6,573 s on 16 vCPUs (AMD EPYC).", "anneals by molecular dynamics, and relaxations with a learned potential, and not DFT (120 atoms): 118 s on one shared H100.", "relaxations with a learned potential, and not DFT (120 atoms): 1 s on one shared H100.", "rev-vdW-DF2 relaxation of a slab in our DFT code, 5 runs (120 atoms): 216 to 1,226 s each on 16 vCPUs (AMD EPYC, Intel Xeon).", "rev-vdW-DF2 single point on a slab in our DFT code, with a search for lower electronic states, 4 runs (120 to 143 atoms): 54 to 1,012 s each on 16 vCPUs (AMD EPYC, Intel Xeon).", "a search for a fragment's poses with the learned potential PET-MAD (119 atoms): 1,479 s on 16 vCPUs (Intel Xeon).", "a search for a step's saddles with the learned potential PET-MAD, 3 runs (119 to 143 atoms): 1,101 to 2,942 s each on 16 vCPUs (AMD EPYC, Intel Xeon).", "a search for a fragment's poses among spectators with the learned potential PET-MAD (143 atoms): 1,593 s on 16 vCPUs (Intel Xeon).", "rev-vdW-DF2 search for a saddle and its ends in our DFT code, with the learned potential PET-MAD choosing the steps, 2 runs (143 atoms): 1,402 to 2,685 s each on 16 vCPUs (Intel Xeon).", "r²SCAN+rVV10 single point on a slab in our DFT code, with a search for lower electronic states, 2 runs (120 to 143 atoms): 208 to 291 s each on 16 vCPUs (AMD EPYC, Intel Xeon).", "optB88-vdW single point on a slab in our DFT code, with a search for lower electronic states, 2 runs (120 to 143 atoms): 77 to 150 s each on 16 vCPUs (Intel Xeon).", "RPBE single point on a slab in our DFT code, with a search for lower electronic states, 2 runs (120 to 143 atoms): 38 to 65 s each on 16 vCPUs (AMD EPYC, Intel Xeon).", "rev-vdW-DF2 force constants of an adsorbate by finite differences in our DFT code, 4 runs (143 atoms): 1,301 to 3,341 s each on 16 vCPUs (Intel Xeon)."]}